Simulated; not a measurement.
{"formula": "Cu4CdZnSn2S8", "space_group": "P-42m", "property": "point defect", "of": {"defect": "Tb on Cd's site"}, "method": {"name": "r²SCAN supercell at one k-point, searched from several starting structures in PBEsol, corrected for its size, and set against HSE06's band edges, with the 4f electrons of Tb held in the core, as many as Tb³⁺ has", "program": "VASP 6.6.1, with our DFT code for the band edges and the permittivity, and pydefect 0.10.1 for the correction", "known_error": "This sort of defect wasn't checked systematically, but donors' levels deeper than 0.1 eV were 0.4 eV from measured ones on average, and anion vacancies' 0.6 eV; any level at which the 4f shell of Tb gains or loses an electron is missing, and so is any charge that needs one; formation energies were 0.5 eV off for Schottky and Frenkel pairs, nearly all in halides, and a like calculation of neutral oxygen vacancies was 0.8 eV off."}, "notes": ["Charges from +1 to −1 were calculated, in a supercell of 64 atoms whose images lie 11.0 Å apart. There, at one mean-value k-point, away from Γ, VASP relaxed 13 defect structures with PBEsol, and then, with r²SCAN, the best at each charge that the defect held. A relaxation stops, often at its first step in the second functional, once it is predicted to gain under 4 meV more in the first or 8 meV in the second, and that gain is counted. One that runs out of steps may have up to 50 meV left. The size correction (after Kumagai and Oba) uses a static permittivity of 11.0 to 11.5 by axis, from our DFT code's perturbation theory with r²SCAN. That functional gives this crystal a direct gap of only 0.31 eV, so the permittivity is a rough one, from a coarse k-mesh that avoids the points of high symmetry.", "The 4f electrons of Tb are held in the core, so any band edge, level or trapping that they would bring is left out.", "Only the nearest neighbours are listed, so longer bonds may be left out.", "The remaining notes are on the crystal's structure and ground state.", "r²SCAN puts Cu's and Ag's filled d levels too high, so such a compound's gap is typically 0.6 to 1.1 eV too narrow, and can close."], "structure": {"cell": {"a": 5.488, "c": 10.894}, "sites": [["Cu", "4m", 0, 0.5, 0.256], ["Cd", "1a", 0, 0, 0], ["Zn", "1b", 0.5, 0.5, 0.5], ["Sn", "1c", 0, 0, 0.5], ["Sn", "1d", 0.5, 0.5, 0], ["S", "4n", 0.2569, 0.2569, 0.142], ["S", "4n", 0.2558, 0.2558, 0.6303]], "relaxed_in": "r²SCAN", "starting_structure": "a calculated one from the Materials Project"}, "values": {"host_band_gap_eV": 1.14, "stable_charges": [1, 0], "transition_levels": [{"charges": "+1/0", "above_valence_band_eV": 1.12, "below_conduction_band_eV": 0.01, "kind": "shallow donor"}], "formation_energy_with_fermi_level_at_valence_band_top_eV": {"+1": 0.57, "0": 1.69, "-1": 2.9}, "formation_energy_with_fermi_level_in_mid_gap_eV": 1.14, "growth_for_these_energies": {"favours_the_defect": "most", "chemical_potentials_from_elements_at_0_K_eV": {"Tb": -4.87, "Cd": -0.85}, "in_equilibrium_with": ["the phases into which the crystal would decompose, in its place", "solid CdS from the Materials Project", "solid SnS from the Materials Project", "solid Cu₃SnS₄ from Alexandria", "solid TbCuS₂ from the Materials Project"]}}, "ground_state": {"method": "r²SCAN", "program": "our DFT code", "energy_above_hull_meV_per_atom": 10, "magnetic_order": "none"}, "notes_on_the_results": {"notes": ["Aligned by the mean electrostatic potential, HSE06's valence-band top lies 0.68 eV below r²SCAN's, and its conduction-band bottom 0.12 eV above r²SCAN's, whose gap is 0.33 eV with the supercell's settings. These values leave out spin–orbit coupling, which narrows the ground state's gap by 0.02 eV. Unless it is said below, a deep level stays put while those edges move, so its depth changes by that edge's shift.", "The level (+1/0) is shallow: no deeper state of its electron was found by a search that began in PBEsol, and a hydrogen-like model with a calculated band mass of 0.13 free-electron masses binds it by roughly 0.014 eV. No negative state was found to be stable in the gap (though the crossing (+1/−1) lies only 0.03 eV inside the conduction band).", "At a charge of +1, it has 4 S at 2.61 Å, where Cd had 4 S at 2.52 Å.", "At a charge of −1 it or the atoms near it can rearrange, but the best such structure that was found misses being stable by 0.07 eV where it comes nearest: it has 4 S at 2.59 to 2.69 Å, where Cd had 4 S at 2.52 Å, and lies 0.4 Å off the site, and one S atom has moved 1.2 Å off its site.", "These energies put the crystal 10 meV per atom above its competing phases of other formulas, which is within the functional's error, so it is taken as level with them, which narrows the chemical potentials' range or fixes them."]}, "run_times": {"this_property": ["Our DFT code, r²SCAN single point (16 atoms, 36 k-points): 11 s on 4 vCPUs (Intel Xeon).", "Our DFT code, HSE06 single point with band energies (16 atoms, 75 k-points, bands at 4 k-points): 4.2 min on 16 vCPUs (Intel Xeon).", "Our DFT code, r²SCAN single point with band energies (16 atoms, 64 k-points, bands at 4 k-points): 12 s on 4 vCPUs (Intel Xeon).", "Our DFT code, r²SCAN DFPT permittivity and Born charges with their ground state (16 atoms, 32 k-points): 3.0 min on 16 vCPUs (Intel Xeon).", "Our DFT code, r²SCAN DFPT Γ-point phonons with their ground state (16 atoms, 32 k-points): 17 min on 16 vCPUs (Intel Xeon).", "pydefect, finite-size charge corrections, 13 runs: 2 to 4 s each on 4 vCPUs (AMD EPYC), summing to 37 s.", "Its runs, timed or not, include those on the perfect crystal, and any on an element, but not those behind its hull of competing phases."]}}